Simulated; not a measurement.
{"material": "amorphous Ta₇₀Bi₃₀ oxide", "family": "optical oxide films and glasses", "design": {"base": "Ta", "second": "Bi", "second_percent": 30, "third": null, "third_percent": 0, "fourth": null, "fourth_percent": 0}, "nominal_atomic_percent": {"Bi": 9.38, "O": 68.75, "Ta": 21.88}, "method": "The learned potential PET-MAD-S 1.6 cooled 6 melts of about 99 atoms (starting temperature 4300 to 4500 K) at 94 to 99 K/ps, with its pressure corrected to DFT's, to 45% of their starting temperature, and then to 300 K in a few ps. r²SCAN+rVV10 then relaxed each glass's atoms and volume at 0 K. Springs kept the hot anions from pairing. So fast a quench leaves more disorder than a real glass has, and the composition may really crystallise or unmix. VASP then calculated the cells in r²SCAN+rVV10 at one k-point, without spin. A cell counts as relaxed if no force is over 0.15 eV/Å. A learned potential proposes how the ions follow a strain or a field, and directions in which it slides are pinned. That can leave one cell's modulus a fifth too high. The moduli are Voigt's averages, an upper bound. Neighbours are counted within 1.32 times the cation's usual distance to its three nearest anions, and their means are over the cations. The mean bond length averages each kind of bond's median. The formation energy is from the elements' crystals and molecules, whose runs had their own cutoff and k-meshes, with no correction. The electrons' responses are plain r²SCAN's. ε∞ and the Born charges are from our DFT code, by perturbation theory on a 3×3×3 mesh, and the ions' part of κ from its r²SCAN+rVV10 forces at one k-point. For the charges and the ions' part, our DFT code first relaxed each cell's atoms and volume again, in r²SCAN+rVV10. ε∞, the other values and any relaxed structure shown are of the cells as VASP had relaxed them. The spectrum is VASP's, of independent electrons on a 2×2×2 mesh, with the empty bands raised by HSE06's shift. Tauc's line is fitted where α is 30,000 to 200,000 per cm, and no gap is given where it ends well below the cells' lowest transitions. The index is at 633 nm, from our DFT code's ε∞, with that spectrum's dispersion.", "check_against_measurements": {"summary": "Against measurements on dense films and bulk glasses of oxides and oxynitrides, this method's mean error, and its root-mean-square error in a change, were: density 1% low and 5% (45 cases); Young's modulus 18% low and 21% (29 cases); index 1% high and 3% (34 cases); dielectric constant κ 3% low and 37% (76 cases); Tauc gap 13% low and 23% (31 cases, and 1 with no value). Over amorphous materials of all sorts, they were 1% high and 2% for 50 bond lengths, and 1% high and 13% for 53 coordination numbers. No formation energy or thermal conductivity was compared. Those cases had ε∞, the Born charges and the forces from VASP, so the index and κ with our DFT code's haven't been compared with measurements.", "properties": {"density": {"bar": "met", "least_change_taken_as_resolved": "12%"}, "Young's modulus": {"bar": "missed, with an error in a change of 21% (23% among films), against a bar of 11% and 64% for predicting no change", "least_change_taken_as_resolved": "26%"}, "refractive index": {"bar": "missed, with an error in a change of 4.1% among films, against a bar of 3.5% and 19% for predicting no change", "least_change_taken_as_resolved": "7%"}, "dielectric constant κ": {"bar": "missed, with an error in a change of 37% (45% among films), against a bar of 15% and 90% for predicting no change", "least_change_taken_as_resolved": "57%"}, "Tauc gap": {"bar": "missed, with an error in a change of 23%, against a bar of 9% and 39% for predicting no change", "least_change_taken_as_resolved": "26%"}, "mean bond length": {"bar": "missed, with an error in a change of 2.7% among films, against a bar of 2% and 22% for predicting no change", "least_change_taken_as_resolved": "4%"}, "mean coordination number": {"bar": "missed, with an error in a change of 13% (15% among films), against a bar of 10% and 69% for predicting no change", "least_change_taken_as_resolved": "17%"}}}, "density_g_per_cm3": {"mean": 8.014, "standard_error": 0.063, "cells": 6}, "youngs_modulus_gpa": {"mean": 76.941, "standard_error": 4.641, "cells": 6}, "refractive_index": {"mean": 2.205, "standard_error": 0.019, "cells": 4}, "static_dielectric_constant": {"mean": 26.923, "standard_error": 2.587, "cells": 4}, "tauc_gap_ev": {"mean": 4.232, "standard_error": 0.094, "cells": 4}, "mean_coordination": {"mean": 5.731, "standard_error": 0.043, "cells": 6}, "mean_bond_length_angstrom": {"mean": 2.081, "standard_error": 0.011, "cells": 6}, "formation_energy_ev_per_atom": {"mean": -2.654, "standard_error": 0.007, "cells": 6}, "reuss_lower_bound_on_youngs_modulus_gpa": 67.513, "neighbours": {"Bi": {"O": {"number": 5.804, "median_distance_angstrom": 2.335}}, "O": {"Bi": {"number": 0.795, "median_distance_angstrom": 2.335}, "Ta": {"number": 1.812, "median_distance_angstrom": 1.969}}, "Ta": {"O": {"number": 5.7, "median_distance_angstrom": 1.969}}}, "spectrum": {"note": "Near and below the gap it includes the defect states that so fast a quench leaves.", "photon_energy_ev": [3.2, 3.7, 4.2, 4.7, 5.2, 5.7, 6.2, 6.7, 7.2], "epsilon_2": [0.0, 0.0, 0.024, 0.541, 2.102, 4.241, 6.07, 6.673, 6.404]}, "notes_on_the_results": {"remarks": ["HSE06's highest filled and lowest empty levels at Γ, which may be a defect's, lie 4.36, 4.56, 4.07, 4.13 eV apart in the cells. It puts the six levels on each side of the gap 0.90 eV further apart, on average, than r²SCAN does.", "Tauc's line is fitted to the cells' mean r²SCAN spectrum of independent electrons, raised by that much, where α is 30,000 to 200,000 cm⁻¹. α first reaches 10,000 cm⁻¹ at 4.45 eV and 100,000 cm⁻¹ at 4.95 eV.", "The cells' own indices are 2.214, 2.169, 2.254, 2.184, and those cells' mean density is 8.006 g/cm³."]}, "run_times": ["r²SCAN response to a field in our DFT code, 8 runs (96 to 103 atoms): 42 to 52 s each on one H100.", "r²SCAN+rVV10 relaxation in our DFT code, 4 runs (96 to 103 atoms): 95 to 338 s each on 8 vCPUs (AMD EPYC, Intel Xeon).", "r²SCAN+rVV10 force constants in our DFT code, along moves proposed by the learned potential PET-MAD-S 1.6, 4 runs (96 to 103 atoms): 183 to 239 s each on 8 vCPUs (AMD EPYC)."]}